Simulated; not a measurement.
{"formula": "Cs3AsO4", "space_group": "Pnma", "property": "relaxed structure and formation energy", "method": {"name": "r²SCAN", "program": "dft", "known_error": "On oxides and halides in our tests, it missed measured formation enthalpies by 0.07 eV per atom and volumes by 1% on average. Its competing phases and elements may have used one too. Put on one zero, their energies agreed within 0.13 meV per atom in nine of ten, but about one magnetic run in fifty ended in another state."}, "notes": ["A learned potential took the relaxation's first steps, and DFT finished it. No distortion of lower symmetry was looked for, except any that an order of spins or orbitals brings, so the crystal may be unstable against one.", "The hull is built from a list of measured and predicted phases of these elements, in the same method. Most of those were relaxed by a learned potential and then loosely by DFT, which in a few left the potential's cell as it was.", "A label such as Cs1 counts that element's sites, in the structure's order.", "The formation energy is relative to bcc Cs, black As (not its usual form) and O₂ molecules.", "The gap in r²SCAN is typically 20 to 30% too narrow, by our tests."], "structure": {"cell": {"a": 12.536, "b": 9.062, "c": 6.63}, "sites": [["Cs", "4c", 0.0755, 0.25, 0.1423], ["Cs", "8d", 0.1451, 0.0071, 0.6882], ["As", "4c", 0.3871, 0.25, 0.7738], ["O", "4c", 0.2713, 0.25, 0.909], ["O", "4c", 0.4909, 0.25, 0.9404], ["O", "8d", 0.1069, 0.5953, 0.1291]], "relaxed_in": "r²SCAN", "before_relaxation": {"source": "a measured one from the Crystallography Open Database", "space_group": "Pnma", "cell": {"a": 12.543, "b": 9.029, "c": 6.585}, "sites": [["Cs", "4c", 0.0777, 0.25, 0.1464], ["Cs", "8d", 0.1444, 0.0064, 0.6896], ["As", "4c", 0.3861, 0.25, 0.7719], ["O", "4c", 0.2708, 0.25, 0.9089], ["O", "4c", 0.4899, 0.25, 0.9384], ["O", "8d", 0.1078, 0.5927, 0.1304]]}}, "values": {"formation_energy_eV_per_atom": -1.858, "energy_above_hull_meV_per_atom": 0, "cohesive_energy_eV_per_atom": 3.89, "band_gap_eV": 4.19, "gap_is_direct": true, "least_direct_gap_eV": 4.19, "density_g_per_cm3": 4.74, "volume_Å3_per_atom": 23.54, "magnetic_order": "none", "dimensions_of_bonding": 3, "is_polar": false, "nearest_neighbours_Å": {"As–O": 1.7, "Cs–O": 2.9}, "neighbours": {"Cs1": "6 O at 2.90 to 3.23 Å", "Cs2": "7 O at 3.05 to 3.48 Å [1 more O at 3.85 Å]", "As": "4 O (2 at 1.70 and 2 at 1.71 Å) [AsO₄ tetrahedron]", "O1": "1 As at 1.71 Å and 5 Cs (1 at 2.90, 2 at 3.08 and 2 at 3.15 Å)", "O2": "1 As at 1.71 Å and 5 Cs (1 at 2.96, 2 at 3.05 and 2 at 3.32 Å)", "O3": "1 As at 1.70 Å and 5 Cs at 3.10 to 3.48 Å"}, "shortest_distances_of_other_pairs_Å": {"Cs–As": 3.62, "Cs–Cs": 3.79}, "lowest_mixture_of_other_formulas": [{"formula": "Cs4As2O7", "space_group": "C2", "share_of_atoms": 0.812, "formation_energy_eV_per_atom": -1.807, "structure_is_by_analogy": true}, {"formula": "Cs2O", "space_group": "R-3m", "share_of_atoms": 0.188, "formation_energy_eV_per_atom": -1.115, "structure_is_from": "the Materials Project"}], "energy_above_that_mixture_meV_per_atom": -180}, "measured": ["Measured at an unlisted temperature: a = 12.543 Å, b = 9.029 Å and c = 6.585 Å (Zeitschrift für Naturforschung B 57, 599, 2002; COD 7222732). The relaxed volume is 1.0% larger. In the measured cell, the relaxed fractional coordinates put every atom within 0.04 Å of its measured place.", "Measured on Cs3AsO4 (phase not stated): formation enthalpy -1668.5 kJ/mol, or -2.1616 eV/atom (298.15 K).", "Measured on Cs3AsO4 (phase not stated): formation enthalpy -1668.5 kJ/mol (298.15 K).", "Measured: volume 23.30 Å³/atom (diffraction)."], "notes_on_the_results": {"notes": ["Learned potentials relaxed some other structures of this formula and put them higher, and DFT didn't calculate them. The nearest is in space group Pmn2_1, and is estimated to lie about 65 meV per atom higher.", "The relaxed crystal is itself among the listed phases, one from the Materials Project, and the Materials Project or the COD lists a sample in its space group.", "No moments survive from a start with parallel spins.", "The band gap is direct, at Γ."]}, "run_times": {"relaxation_and_ground_state": ["The learned potential PET-MAD, first guess at the structure, which DFT may not use (32 atoms): 13 s on 4 vCPUs (Intel Xeon).", "r²SCAN single point (32 atoms, 12 k-points, spin-polarised): 42 s on 4 vCPUs (AMD EPYC).", "r²SCAN single point (32 atoms, 48 k-points): 16 s on 16 vCPUs (AMD EPYC).", "r²SCAN relaxation (32 atoms, 12 k-points, 5 steps): 12 s on 16 vCPUs (AMD EPYC).", "r²SCAN single point with band energies (32 atoms, 12 k-points, bands at 36 k-points): 19 s on 16 vCPUs (AMD EPYC).", "r²SCAN single point with band energies (32 atoms, 12 k-points, bands at 4 k-points): 29 s on 4 vCPUs (AMD EPYC).", "Together these used 18 vCPU-minutes."]}}